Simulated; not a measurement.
{"formula": "AsPO5", "space_group": "P2_12_12_1", "property": "Seebeck coefficient against doping and temperature", "of": {"carriers": "holes"}, "method": {"name": "Boltzmann equation at a constant relaxation time, on r²SCAN's bands with spin–orbit coupling", "program": "The DFT code and BoltzTraP2 26.3.1", "known_error": "In our only tests with gaps over 1 eV in r²SCAN, on three oxides and TiCoSb, whose gaps reach 2.2 eV, it fell short of all 14 measured coefficients, typically by a third. Our checks add no k-points between the lines that a note describes, so a value can occasionally be off by several times what they show, above all where many bands cross near an edge, as in a supercell."}, "notes": ["Each mass is that of one parabolic band with as many holes and the same conductivity or Seebeck coefficient.", "While one sign of carrier conducts, the coefficient depends on how the relaxation time changes with energy, and not on its length. The second set of values has scattering in proportion to the density of states, which in doped crystals missed measurements by more, nearly always falling short, and sometimes had the wrong sign.", "Doping only moves the Fermi level in the static crystal's bands, which is crude at 10²¹ per cm³. Phonon drag and polarons are left out, and whether the crystal can be so doped or so heated isn't calculated.", "The remaining notes are on the crystal's structure and ground state.", "The gap in r²SCAN is typically 20 to 30% too narrow, by our tests."], "caution": "Some of these results are doubtful; see the notes after them.", "values": {"net_doping_per_cm3": [1e+18, 1e+19, 1e+20, 1e+21], "seebeck_coefficient_microvolt_per_K": {"300 K": [770, 571, 373, 173], "600 K": [810, 611, 412, 211], "900 K": [828, 630, 431, 230]}, "seebeck_coefficient_with_scattering_by_density_of_states_microvolt_per_K": {"300 K": [793, 594, 397, 204], "600 K": [846, 647, 448, 248], "900 K": [862, 663, 464, 262]}, "seebeck_coefficient_by_axis_microvolt_per_K": {"a": {"300 K": [778, 580, 381, 179], "600 K": [814, 615, 416, 214], "900 K": [830, 632, 433, 230]}, "b": {"300 K": [711, 513, 314, 109], "600 K": [760, 562, 363, 165], "900 K": [795, 597, 399, 202]}, "c": {"300 K": [727, 529, 330, 134], "600 K": [795, 596, 398, 204], "900 K": [841, 643, 444, 250]}}, "conductivity_over_relaxation_time_1e18_per_ohm_m_s": {"300 K": [0.0042, 0.042, 0.42, 4.0], "600 K": [0.0038, 0.038, 0.38, 3.7], "900 K": [0.0036, 0.036, 0.36, 3.6]}, "conductivity_over_relaxation_time_by_axis_1e18_per_ohm_m_s": {"a": {"300 K": [0.011, 0.11, 1.1, 11], "600 K": [0.01, 0.1, 1.0, 10], "900 K": [0.01, 0.1, 1.0, 9.9]}, "b": {"300 K": [0.0013, 0.013, 0.12, 0.94], "600 K": [0.00074, 0.0074, 0.073, 0.63], "900 K": [0.00058, 0.0058, 0.057, 0.52]}, "c": {"300 K": [0.00039, 0.0039, 0.038, 0.31], "600 K": [0.00028, 0.0028, 0.028, 0.26], "900 K": [0.00026, 0.0026, 0.026, 0.26]}}, "fermi_level_below_the_valence_band_top_eV": {"300 K": [-0.18, -0.12, -0.06, 0.01], "600 K": [-0.39, -0.27, -0.15, -0.02], "900 K": [-0.62, -0.44, -0.26, -0.07]}, "conductivity_mass_in_electron_masses": {"300 K": [6.8, 6.8, 6.8, 7.0], "600 K": [7.4, 7.4, 7.4, 7.5], "900 K": [7.8, 7.8, 7.8, 7.9]}, "seebeck_mass_in_electron_masses": {"300 K": [8.5, 8.5, 8.4, 7.5], "600 K": [5.8, 5.8, 5.7, 5.3], "900 K": [4.5, 4.5, 4.4, 4.1]}, "highest_power_factor_over_relaxation_time_1e10_W_per_m_K2_s": {"300 K": 12, "600 K": 17, "900 K": 19}, "doping_at_that_power_factor_per_cm3": {"300 K": 9e+20, "600 K": 1e+21, "900 K": 1e+21}, "seebeck_coefficient_at_that_power_factor_microvolt_per_K": {"300 K": 183, "600 K": 211, "900 K": 230}, "gap_of_these_bands_eV": 3.26}, "structure": {"cell": {"a": 4.549, "b": 8.181, "c": 8.471}, "sites": [["As", "4a", 0.1229, 0.1501, 0.4017], ["P", "4a", 0.1121, 0.534, 0.7828], ["O", "4a", 0.0436, 0.5037, 0.9597], ["O", "4a", 0.0886, 0.82, 0.0394], ["O", "4a", 0.1571, 0.5964, 0.2465], ["O", "4a", 0.1636, 0.0206, 0.8216], ["O", "4a", 0.2136, 0.7117, 0.7521]], "relaxed_in": "r²SCAN", "starting_structure": "a measured one from the Crystallography Open Database"}, "ground_state": {"method": "r²SCAN", "program": "dft", "energy_above_hull_meV_per_atom": 0, "magnetic_order": "none"}, "notes_on_the_results": {"notes": ["The holes are so heavy that they may hop rather than move in bands, which the calculation assumes.", "The bands have a gap of 3.26 eV, against a gap of 3.26 eV without spin–orbit coupling.", "Within 0.3 eV of their top, the valence bands have maxima at the zone-boundary point k = (0, 0.5, 0) (one valley, shared by 2 bands). Here k is in the reciprocal axes of the conventional cell. Valleys with a barrier of under 15 meV between them count as one. Where two bands cross, the interpolation can make the crossing look like a valley.", "The sums count the calculated bands' states within 1.2 eV of the band edges, with BoltzTraP2's limit on the Fermi function's argument (fd._FD_XMAX) set to 60. For the second set, our script finds the mean squared velocity at each energy in bins of 0.005 meV, on up to eight randomly shifted k-meshes.", "BoltzTraP2 interpolated the bands from 249 k-points that symmetry leaves distinct, and misses further points near the edges by about 1 meV. The crystal's lattice planes lie up to 8.5 Å apart, so each k-point near a band edge was put on a line of 16 across the zone, at right angles to those planes. As a check, the sums were repeated with lines of half as many, and with a Fourier series that is smoother from one line to the next, each time with other random shifts. That changes the given tables of Seebeck coefficients and conductivities by 4% or less, with a coefficient's size taken as at least 86 μV/K and at most 500.", "The values without an axis are for grains of all orientations side by side. It can conduct under 5% as well along c as it does at best, so the coefficient there is of little use.", "The highest power factor is sought among the dopings of 10¹⁷ to 10²¹ per cm³ that give the coefficient the carriers' own sign, and leave the Fermi level within 0.5 eV of the gap. At 600 and 900 K it is still rising at one of those limits.", "The remaining notes are on the crystal's structure and ground state.", "An estimate puts this formula's other structure higher. It rests on a stored DFT result in the DFT code's r²SCAN+rVV10, shifted by a fit to the scale of the DFT code's r²SCAN. Only the shift depends on a structure that a learned potential relaxed."]}, "run_times": {"this_property": ["r²SCAN+SOC single point with band energies, 3 runs (28 atoms, 45 k-points): from 26 s (bands at 14 k-points) to 50 s (bands at 63 k-points) on 16 vCPUs (AMD EPYC), summing to 1.9 min.", "r²SCAN+SOC single point with band energies (28 atoms, 45 k-points, bands at 175 k-points): 9.4 min on 16 vCPUs (Intel Xeon).", "BoltzTraP2, band interpolation and Boltzmann transport, 3 runs (28 atoms, 28 bands): from 35 s (159 irreducible k-points) to 37 s (249 irreducible k-points) on 4 vCPUs (AMD EPYC), summing to 1.8 min.", "BoltzTraP2, band interpolation and search for valleys (28 atoms, 28 bands, 80 irreducible k-points): 3 s on 4 vCPUs (AMD EPYC).", "Together these used 3.1 vCPU-hours."]}}